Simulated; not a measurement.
{"molecule": "iPr-amd", "what": "The cross section and rate for the ionisation of the neutral radical of the N,N'-diisopropylacetamidinato ligand by electrons, with its polarisability, in the gas", "formula": "C8H17N2", "smiles": "CC([N]C(C)C)=NC(C)C", "about": "Each species is calculated as one molecule in vacuum, in its lowest form found. Molecules are chosen to fill series, and some have never been made.", "method": {"structure": "The lowest form found of the neutral, a doublet, from starts that the learned potential OrbMol-v2 proposed. It was relaxed in ωB97X-D3(BJ), in PySCF.", "cross_section": "The binary-encounter-Bethe (BEB) model of Kim and Rudd (Phys. Rev. A 50, 3954), a formula with no fitted constant, on the binding and kinetic energies of Hartree–Fock orbitals from PySCF 2.15.1. Those are in def2-TZVP. The level with the largest share (93%) of the orbital that ωB97X-D3(BJ)'s ion lacks is moved to ωB97M-V's vertical ionisation energy, as is any that lies above that, and the others keep Hartree–Fock's energies, which are often too deep. The rates depend strongly on those levels, so they're rougher than the peak. It's the total over all the ions that a collision gives, but leaves out excitation followed by autoionisation. Orbitals of like energies are listed together.", "on_G₀W₀'s_levels": "The same sum, on ωB97X-D3(BJ)'s orbitals in that basis, with their binding energies from PySCF's G₀W₀ (density-fitted, by analytic continuation), and with no level moved. Each estimates a band of the photoelectron spectrum, without spin–orbit coupling, though beyond about 20 eV a real band often breaks up into satellites. Levels that DFT puts deeper than 40 eV only keep DFT's energies, and are marked so. A level's make-up is Löwdin's, in the free atoms' orbitals. Each spin has levels of its own, which only roughly stand for the ion's multiplets.", "dipole_and_polarisability": "ωB97M-V without its VV10 term, in PySCF, with all electrons in x2c-TZVPPall and diffuse functions. The polarisability is the electronic part alone, from the dipole in small static fields."}, "checks_against_measurements": ["On 13 measured peak cross sections of main-group molecules (etchants, CO2 and halides of Si, Ga, Ge and Sn), BEB on Hartree–Fock's levels is off by a mean of 1.54 Å² (20.6%), and it misses the limits that were set beforehand (20% in values, 50% in their differences, and 85% of those with the right sign). Its mean signed error is -9.8%, and its largest is 3.71 Å². Its differences between related molecules are 38% off, and 10 of the 11 that are clearly not zero have the right sign. On those 13, BEB on G₀W₀'s levels is off by 22.7%, and misses the limits too. On 7 more (alcohols, oxides of nitrogen and C2H2), which are too few to judge, the two are off by 12.5% and 20.6%, or 16.1% and 19.5% with a rough value for SiMe4.", "The rates, and the cross sections away from the peak, aren't checked.", "On 240 measured photoelectron bands up to 20 eV, of 50 small closed-shell molecules with no metal (matched in order), G₀W₀ is off by a mean of 0.24 eV (1.6%) and at most 1.0 eV, which passes the limit of 3% that was set beforehand. On 58 measured first bands of closed shells, many with heavy atoms, G₀W₀ is off by a mean of 0.15 eV (1.3%) and at most 0.5 eV, which passes the limit of 3% that was set beforehand. Radicals' aren't checked.", "On 16 measured polarisabilities (of hydrides, halides, three metallocenes and OsO4), ωB97M-V is off by a mean of 0.31 Å³ (3.6%), which passes the limit of 6% that was set beforehand, as do its trends. It had no case like this one, so this counts as unchecked."], "vertical_ionisation_energy_eV": {"ωB97M-V": 8.68, "PBE0-D3(BJ)": 8.64, "r²SCAN-D4": 8.45, "B2GP-PLYP-D3(BJ)": 8.55}, "Hartree–Fock_orbitals_[binding_eV,kinetic_eV,electrons]": [[10.6, 46.0, 1], [11.0, 34.3, 1], [11.0, 47.0, 2, "moved to the ionisation energy"], [11.2, 45.6, 1], [11.8, 46.1, 1], [12.4, 38.1, 1], [13.0, 34.9, 3], [13.3, 33.4, 3], [13.5, 32.6, 1], [14.0, 33.1, 3], [14.4, 29.0, 3], [14.6, 31.9, 1], [14.7, 27.5, 2], [15.2, 27.9, 5], [15.7, 29.6, 2], [16.2, 30.7, 1], [16.4, 26.8, 3], [17.2, 32.7, 3], [18.4, 32.1, 2], [19.3, 34.7, 2], [21.4, 38.5, 2], [22.4, 40.7, 2], [25.3, 35.0, 4], [26.3, 37.2, 2], [26.9, 43.7, 1], [27.7, 41.2, 1], [28.7, 38.0, 2], [31.1, 44.5, 1], [32.6, 51.0, 1], [33.9, 47.2, 1], [35.0, 50.2, 1], [305.7, 435.9, 16], [423.4, 602.0, 4]], "BEB_cross_section_Å²": {"10 eV": 0.19, "12 eV": 0.636, "15 eV": 2.21, "20 eV": 7.2, "30 eV": 15.1, "50 eV": 22.0, "70 eV": 23.7, "100 eV": 23.3, "200 eV": 18.7, "500 eV": 11.0, "1000 eV": 6.71}, "its_peak": {"eV": 78, "Å²": 23.8}, "BEB_rate_coefficient_for_Maxwellian_electrons_m³_per_s": {"kT = 2 eV": {"value": 4.3e-16, "with_the_methods'_highest_and_lowest_ionisation_energies": [4.3e-16, 4.7e-16]}, "kT = 3 eV": {"value": 3.6e-15, "with_the_methods'_highest_and_lowest_ionisation_energies": [3.6e-15, 3.8e-15]}, "kT = 5 eV": {"value": 2.6e-14, "with_the_methods'_highest_and_lowest_ionisation_energies": [2.6e-14, 2.6e-14]}, "kT = 10 eV": {"value": 1.5e-13, "with_the_methods'_highest_and_lowest_ionisation_energies": [1.5e-13, 1.5e-13]}}, "on_G₀W₀'s_levels": {"G₀W₀_levels_[binding_eV,kinetic_eV,electrons,make-up]": [[9.1, 49.8, 1, "79% N 2p"], [9.4, 47.6, 1, "60% N 2p"], [9.7, 48.1, 2, "64% N 2p"], [10.1, 48.9, 1, "69% N 2p"], [10.6, 36.7, 1, "61% C 2p, 24% N 2p"], [11.3, 38.0, 1, "59% C 2p, 20% N 2p"], [12.1, 36.3, 2, "65% C 2p, 24% H 1s"], [12.4, 33.7, 3, "61% C 2p, 32% H 1s"], [12.6, 33.0, 2, "60% C 2p, 30% H 1s"], [13.0, 33.8, 3, "49% C 2p, 34% H 1s"], [13.6, 30.8, 4, "55% C 2p, 35% H 1s"], [14.0, 28.2, 3, "60% C 2p, 35% H 1s"], [14.3, 29.1, 5, "63% C 2p, 29% H 1s"], [14.8, 30.0, 2, "65% C 2p, 23% H 1s"], [15.3, 27.7, 3, "64% C 2p, 24% H 1s"], [15.5, 31.9, 2, "59% C 2p"], [15.7, 33.1, 1, "61% C 2p"], [16.8, 31.9, 2, "56% C 2p"], [17.4, 33.8, 2, "50% C 2p"], [19.1, 39.6, 2, "28% C 2p, 26% C 2s"], [19.9, 41.8, 2, "32% C 2s, 24% H 1s"], [22.4, 35.9, 4, "48% C 2s, 33% H 1s"], [23.1, 38.1, 2, "44% C 2s, 28% H 1s"], [23.7, 43.8, 2, "36% C 2s, 24% C 2p"], [24.9, 38.9, 2, "59% C 2s"], [26.8, 46.6, 1, "32% C 2s, 31% N 2s"], [27.3, 49.5, 1, "38% N 2s, 26% C 2s"], [29.1, 49.2, 2, "40% N 2s, 35% C 2s"], [279.8, 435.5, 16, "99% C 1s", "DFT's"], [392.2, 601.4, 4, "100% N 1s", "DFT's"]], "BEB_cross_section_Å²": {"10 eV": 0.117, "12 eV": 0.79, "15 eV": 3.19, "20 eV": 9.18, "30 eV": 18.0, "50 eV": 25.3, "70 eV": 26.9, "100 eV": 26.2, "200 eV": 20.8, "500 eV": 12.2, "1000 eV": 7.36}, "its_peak": {"eV": 74, "Å²": 26.9}, "BEB_rate_coefficient_for_Maxwellian_electrons_m³_per_s": {"kT = 2 eV": 5.4e-16, "kT = 3 eV": 4.7e-15, "kT = 5 eV": 3.3e-14, "kT = 10 eV": 1.8e-13}, "agreement": "Its first level, at 9.08 eV, is 5% above ωB97M-V's vertical ionisation energy. Its peak is 13% above that on Hartree–Fock's levels, and its rate at kT = 3 eV is 29% above theirs."}, "in_ωB97M-V": {"dipole_moment_D": 1.79, "mean_polarisability_Å³": 18.3}, "atoms_in_ωB97X-D3(BJ)_Å": "C 0.000 0.000 0.000; C -0.597 0.753 -1.174; N 0.017 1.725 -1.823; C 1.385 2.078 -1.483; C 1.552 3.589 -1.640; C 2.320 1.309 -2.425; N -1.823 0.359 -1.543; C -2.461 1.022 -2.670; C -3.973 1.003 -2.445; C -2.070 0.269 -3.948; H 0.952 -0.482 -0.273; H -0.708 -0.772 0.327; H 0.200 0.677 0.845; H 1.634 1.801 -0.443; H 2.583 3.894 -1.399; H 0.865 4.130 -0.971; H 1.327 3.891 -2.675; H 2.088 1.557 -3.472; H 2.210 0.221 -2.298; H 3.370 1.577 -2.226; H -2.106 2.061 -2.764; H -4.237 1.528 -1.514; H -4.339 -0.033 -2.368; H -4.493 1.500 -3.280; H -2.595 0.699 -4.816; H -0.987 0.344 -4.122; H -2.343 -0.795 -3.868", "run_times": ["ωB97X-D3(BJ) relaxations of a neutral species, with its vibrations, and its single points in four functionals and with spin–orbit coupling, and its ions at that structure, its Hartree–Fock orbitals and its dipole in small fields, in PySCF (27 atoms): 2,354 s on 8 vCPUs (Intel Xeon).", "ωB97X-D3(BJ) single points of a neutral and its cation, with the neutral's Hartree–Fock orbitals and G0W0 levels, in PySCF (27 atoms): 365 s on 8 vCPUs (Intel Xeon)."]}